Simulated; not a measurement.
{"formula": "BaMnO3", "space_group": "P6_3/mmc", "property": "the band gap in LAK, TASK, mTASK or HLE17, semilocal stand-ins for a hybrid", "method": {"name": "a meta-GGA made for gaps, starting from the crystal as relaxed in r²SCAN+U (U = 1.7 eV on Mn)", "program": "VASP 6.6.1", "settings": {"functional": "mTASK"}, "run_in": "mTASK", "in_general": "Each meta-GGA is self-consistent on the ground state's structure and magnetic order, without spin–orbit coupling. In our tests against measured gaps, mean errors for s–p semiconductors and wide-gap insulators were: TASK +0.1 and −0.5 eV, mTASK +0.4 and +0.5, LAK −0.2 and −2.4, HLE17 −0.3 and −1.7, and r²SCAN −0.6 and −2.5. All were low for oxides with empty d shells, and TASK averaged −0.7 in oxides and fluorides. VASP gives the levels, and our own scripts find the band edges. Any check in GPAW calls Libxc through a wrapper of our own for LAK and HLE17, and makes some of its PAW files afresh."}, "structure": {"cell": {"a": 5.715, "c": 4.842}, "sites": [["Ba", "2c", "1/3", "2/3", 0.25], ["Mn", "2a", 0, 0, 0], ["O", "6h", 0.8517, 0.7034, 0.25]], "relaxed_in": "r²SCAN+U (U = 1.7 eV on Mn)", "starting_structure": "a calculated one from the Materials Project"}, "values": {"band_gap_in_mTASK_in_eV": 3.09, "excess_of_the_least_direct_gap_over_the_band_gap_in_mTASK_in_eV": 0}, "notes_on_the_results": {"notes": ["Band gap in mTASK, by VASP, on the structure and in the magnetic order that r²SCAN+U gave: 3.09 eV, direct. That is in the zone of the magnetic cell, which is twice as large as the crystal's primitive cell and folds its bands.", "Band gap in r²SCAN+U itself, by our DFT code in the ground state: 2.75 eV, direct.", "Moments within atomic spheres in mTASK: Mn 2.71 μB (r²SCAN+U has 2.54)."]}, "run_times": {"this_calculation": ["VASP, mTASK ground state and band-edge search, including its r²SCAN start (20 atoms, 36 k-points, spin-polarised): 27 min on 16 vCPUs (AMD EPYC)."]}}